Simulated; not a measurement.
{"formula": "LaBiO4", "space_group": "C2/c", "property": "point defect", "of": {"defect": "W on Bi's site"}, "method": {"name": "DD-RSH-CAM supercell at one k-point, with the atoms held where r²SCAN left them after a search in PBEsol, and corrected for its size", "program": "VASP 6.6.1, with our DFT code for the band gap and the permittivities, and pydefect 0.10.1 for the correction", "known_error": "Seventeen donors' levels were 0.19 eV from measured ones on average, but the six deeper than 0.1 eV were 0.4 off and the worst 1.7."}, "notes": ["Charges from +1 to −1 were calculated, in a supercell of 60 atoms whose images lie 10.5 Å apart. There, at one mean-value k-point, away from Γ, VASP relaxed twelve defect structures with PBEsol, and then, with r²SCAN, the best at each charge that the defect held. A relaxation stops, often at its first step in the second functional, once it is predicted to gain under 4 meV more in the first or 8 meV in the second, and that gain is counted. One that runs out of steps may have up to 50 meV left. The size correction (after Kumagai and Oba) uses a static permittivity of 14 to 22 by axis.", "Where W has a partly filled d or f shell, its levels are less sure, since its structures and spins come from semilocal functionals, and a hybrid too can misplace such a shell.", "Each charge's spin was chosen at a k-point that splits degenerate levels, and in PBEsol unless another came close there, so a higher one may be the true one. Only the nearest neighbours are listed, so longer bonds may be left out.", "In our tests on nine oxides of Zn, Cd or main-group metals, DD-RSH-CAM's gap was always wider than the measured one, by 0.7 eV on average. So this gap may be too wide, and levels may lie nearer one edge or both than is given.", "Spin–orbit coupling is left out, though it is strong in the 5d shell of W, so any level or spin that involves that shell is less sure.", "The remaining notes are on the crystal's structure and ground state.", "The gap in r²SCAN is typically 20 to 30% too narrow, by our tests."], "caution": "Some of these results are doubtful; see the notes after them.", "values": {"host_band_gap_eV": 3.43, "stable_charges": null, "transition_levels": [{"charges": "+1/-1", "above_valence_band_eV": null, "below_conduction_band_eV": null}]}, "structure": {"cell": {"a": 7.433, "b": 11.575, "c": 5.333, "beta": 128.98}, "sites": [["La", "4e", 0, 0.139, 0.25], ["Bi", "4e", 0, 0.5952, 0.25], ["O", "8f", 0.159, 0.2882, 0.6624], ["O", "8f", 0.2306, 0.4706, 0.2215]], "relaxed_in": "r²SCAN", "starting_structure": "a calculated one from the Open Quantum Materials Database"}, "ground_state": {"method": "r²SCAN", "program": "our DFT code", "energy_above_hull_meV_per_atom": 18, "magnetic_order": "none"}, "notes_on_the_results": {"notes": ["VASP then ran DD-RSH-CAM on two of the defect's structures and on the perfect cell, with the atoms held. Those are the states that were stable in r²SCAN or might become so, with any other spin that lay lowest in PBEsol but that neither of the two could hold, and the hybrid hasn't tested any other charge. The valence-band top is the perfect cell's highest level, moved by r²SCAN's step from its k-point to the true top, and the gap of 3.4 eV is DD-RSH-CAM's by our DFT code. These values leave out spin–orbit coupling, which widens the ground state's gap by 0.03 eV. DD-RSH-CAM's share of exact exchange falls from 100% at short range to 20% at long range, which is the inverse of the crystal's electronic permittivity, and is half way between at 0.4 Å.", "The study in r²SCAN has these doubts. At a charge of −1, but for the move of the conduction-band bottom to HSE06's, electrons are bound hardly more deeply than in the perfect crystal, if at all, and may lie on the host. So that charge isn't counted. Whether a charge more negative than 0 is stable isn't known, since that turns on an energy that this method can't give. The hybrid ran only on its structures, so a level beside a charge of −1 isn't settled here either.", "As the Fermi level rises through the gap, the defect's charge seems to go from +1 to −1. (+1/−1) isn't settled: at a charge of 0, the search for a trapped electron found only one that has at most a quarter of its orbital on any one atom, and whose depth this method can't give. Such a carrier can still be a small polaron that one atom shares with its neighbours. By r²SCAN or r²SCAN+rVV10, with the self-interaction taken out, most that we examined had over two thirds of their orbital on seven atoms. Whatever that state's energy, the charges +1 and −1 cross 3.03 eV above the valence-band top and 0.40 eV below the conduction-band bottom, so the donor level is at least that deep. The charge of −1 may not be stable at all, since the state at a charge of 0 may lie lower.", "Counting from the valence-band top, the study from r²SCAN's energies, in HSE06's gap of 2.5 eV, has (+1/−1) unsettled at 2.26 eV. Not all of that study's levels are settled.", "At a charge of +1, it has 6 O at 1.81 to 2.26 Å, where Bi had 6 O at 2.03 to 2.32 Å. At a charge of −1, it has 6 O at 1.83 to 2.32 Å, where Bi had 6 O at 2.03 to 2.32 Å.", "At a charge of −1, DD-RSH-CAM leaves a force of 0.8 eV/Å, net of any in the perfect cell, on an atom, so that state might gain up to some tenths of an eV by relaxing.", "The remaining notes are on the crystal's structure and ground state.", "The crystal lies 18 meV per atom above another structure of this formula, one from our own calculations in space group P2_1/c."]}, "run_times": {"this_property": ["Our DFT code, r²SCAN DFPT permittivity and Born charges with their ground state (12 atoms, 90 k-points, further k-points of its own for the field's response): 47 s on 16 vCPUs (AMD EPYC).", "Our DFT code, RPA@r²SCAN dielectric matrix at one q-point with its ground state (12 atoms, 4 k-points, 744 empty bands, 150 eV screening cutoff): 17 s on 16 vCPUs (AMD EPYC).", "Our DFT code, DD-RSH-CAM single point (12 atoms, 90 k-points): 78 s on 16 vCPUs (AMD EPYC).", "Our DFT code, DD-RSH-CAM's screened stand-in single point with band energies (12 atoms, 90 k-points, bands at 1 k-point): 2.0 min on 16 vCPUs (AMD EPYC).", "Our DFT code, r²SCAN single point (12 atoms, 48 k-points): 10 s on 4 vCPUs (AMD EPYC).", "Our DFT code, HSE06 single point with band energies (12 atoms, 90 k-points, bands at 1 k-point): 98 s on 16 vCPUs (AMD EPYC).", "Our DFT code, r²SCAN single point with band energies (12 atoms, 128 k-points, bands at 4 k-points): 13 s on 4 vCPUs (AMD EPYC).", "Our DFT code, r²SCAN DFPT Γ-point phonons, permittivity and Born charges with their ground state (12 atoms, 90 k-points, further k-points of its own for the field's response): 91 s on 16 vCPUs (AMD EPYC).", "pydefect, finite-size charge corrections, 19 runs: 2 to 3 s each on 4 vCPUs, summing to 41 s.", "Its runs, timed or not, include those on the perfect crystal, and the semilocal search for the defect's structures."]}}